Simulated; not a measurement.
{"formula": "PuAm6O12", "space_group": "R-3", "property": "relaxed structure and formation energy", "method": {"name": "r²SCAN", "program": "dft", "known_error": "On compounds of Pa to Cm in our tests, with or without rVV10, it missed over 50 measured formation enthalpies by 0.07 to 0.08 eV per atom and 147 volumes by 2.2% on average."}, "notes": ["DFT took every step of the relaxation. No distortion of lower symmetry was looked for, except any that an order of spins or orbitals brings, so the crystal may be unstable against one.", "The values with spin–orbit coupling rest on a further run, with no atom moved and the spins started along c. All the others leave it out. With Pa to Cm we haven't tested the coupling's effect on the formation energy against measurement, and it can differ much between functionals and between programs.", "The hull is built from a list of measured and predicted phases of these elements, in the same method. Most of those were relaxed by a learned potential and then loosely by DFT, which in a few left the potential's cell as it was.", "In our tests the cohesive energies of Th to Cm missed by up to 1 eV per atom.", "The density takes Pu's mass number as 244.", "The density takes Am's mass number as 243.", "The states at the Fermi level are averaged over about 0.1 eV.", "A label such as O1 counts that element's sites, in the structure's order.", "Our list of phases has no other structure of this formula, so none was compared.", "Nearly all the compounds of Am from which the hull is built are copies of like elements' compounds, so a missing competing phase is likelier than usual.", "A partly filled 5f shell has several states in r²SCAN, and a calculation can end in one that is up to 0.1 eV per atom above the lowest, with another gap and another ranking of the magnetic orders. In our tests against measurement, r²SCAN bound trivalent americium too weakly, by about 0.8 eV for each Am atom, and tetravalent by 0.4. So it can make americium divalent where it really isn't.", "The moments on plutonium and americium are the spins alone, without the orbital moment, which opposes the spin and is usually as large or larger. The real moments on plutonium and americium, and their order, may be quite different, or they may vanish.", "r²SCAN can give a metal moments that are too large, or that the real one lacks, and can choose the wrong order."], "caution": "Some of these results are doubtful; see the notes after them.", "structure": {"cell": {"a": 10.142, "c": 9.605}, "sites": [["Pu", "3a", 0, 0, 0], ["Am", "18f", 0.0465, 0.2558, 0.6526], ["O", "18f", 0.0326, 0.2237, 0.3999], ["O", "18f", 0.0412, 0.2059, 0.892]], "relaxed_in": "r²SCAN", "before_relaxation": {"source": "a guess, made by putting other elements into another crystal's structure, with its cell estimated from like compounds, by learned potentials and a fit to DFT's volumes", "space_group": "R-3", "cell": {"a": 10.133, "c": 9.643}, "sites": [["Pu", "3a", 0, 0, 0], ["Am", "18f", 0.0414, 0.2536, 0.6424], ["O", "18f", 0.0337, 0.2233, 0.4008], ["O", "18f", 0.0392, 0.1925, 0.8898]]}}, "values": {"formation_energy_eV_per_atom": -3.27, "energy_above_hull_meV_per_atom": 0, "cohesive_energy_eV_per_atom": 5.96, "band_gap_eV": 0.0, "states_at_fermi_level_per_eV_per_atom": 0.55, "unenhanced_sommerfeld_coefficient_mJ_per_K2_per_mol_of_atoms": 1.29, "density_g_per_cm3": 11.03, "volume_Å3_per_atom": 15.01, "magnetic_order": "ferromagnetic", "kind_of_order_is_decided_in_this_method": true, "net_moment_μB_per_formula_unit": 38.0, "formation_energy_with_spin_orbit_eV_per_atom": -3.348, "band_gap_with_spin_orbit_eV": 0.0, "states_at_fermi_level_with_spin_orbit_per_eV_per_atom": 0.73, "dimensions_of_bonding": 3, "is_polar": false, "nearest_neighbours_Å": {"Pu–O": 2.18, "Am–O": 2.26}, "neighbours": {"Pu": "6 O at 2.18 Å [PuO₆ octahedron, angles 81 to 99°]", "Am": "7 O at 2.26 to 2.59 Å", "O1": "4 Am at 2.26 to 2.44 Å", "O2": "1 Pu at 2.18 Å and 3 Am (1 at 2.35, 1 at 2.38 and 1 at 2.59 Å)"}, "shortest_distances_of_other_pairs_Å": {"Pu–Am": 3.7, "Am–Am": 3.71}, "lowest_mixture_of_other_formulas": [{"formula": "Am7O12", "space_group": "R-3", "share_of_atoms": 0.667, "formation_energy_eV_per_atom": -3.207, "structure_is_by_analogy": true}, {"formula": "Am2O3", "space_group": "Ia-3", "share_of_atoms": 0.175, "formation_energy_eV_per_atom": -3.215}, {"formula": "PuO2", "space_group": "Fm-3m", "share_of_atoms": 0.158, "formation_energy_eV_per_atom": -3.581, "structure_is_from": "the Materials Project"}], "energy_above_that_mixture_meV_per_atom": -3}, "notes_on_the_results": {"notes": ["Through its 6 O, Pu shares edges with 6 Am, and corners with 6 Am. Through its 7 O, Am shares edges with 1 Pu and 8 Am, and corners with 1 Pu and 2 Am.", "The formation energy is relative to distorted δ-Pu (not its usual form, antiferromagnetic in r²SCAN, unlike the real metal), distorted double hcp Am (antiferromagnetic in r²SCAN, unlike the real metal) and O₂ molecules.", "The relaxed crystal is itself among the listed phases, one built by analogy with a form of Sm₆PuO₁₂.", "Plutonium and americium have no stable isotopes, so this crystal is radioactive.", "r²SCAN puts the filled 5f levels of plutonium and americium too high and the empty ones too low, which can close a gap, and then makes its magnetic order unreliable. Such salts are usually insulators, so the real crystal may well have a gap.", "Spin–orbit coupling's change in the states at the Fermi level is so large that it may come from a sharp peak in the density of states, and is then unreliable."]}, "run_times": {"relaxation_and_ground_state": ["r²SCAN single point (19 atoms, 54 k-points, spin-polarised): 2.9 min on 4 vCPUs (Intel Xeon).", "r²SCAN single point, 15 runs (spin-polarised): from 12 s (19 atoms, 5×5×5 k-mesh, light settings) to 35 min (76 atoms, 32 k-points, light settings) on 16 vCPUs, summing to 62 min.", "r²SCAN single point (76 atoms, 81 k-points, spin-polarised): 80 min on 32 vCPUs (Intel Xeon).", "r²SCAN relaxation, 2 runs (19 atoms, spin-polarised): 9.5 min (160 k-points, 10 steps) and 12 min (162 k-points, 8 steps) on 16 vCPUs (Intel Xeon).", "r²SCAN relaxation (76 atoms, 49 k-points, spin-polarised, 6 steps): 2.0 h on 32 vCPUs (Intel Xeon).", "r²SCAN relaxation, with its SCF unconverged (76 atoms, 49 k-points, spin-polarised): 25 min on 16 vCPUs (Intel Xeon).", "r²SCAN single point with band energies, 2 runs (19 atoms, 324 k-points, spin-polarised): 2.7 min (bands at 23 k-points) and 3.1 min (bands at 156 k-points) on 16 vCPUs (Intel Xeon).", "r²SCAN single point with density of states (19 atoms, 81 k-points, 648-point k-mesh for the density of states, spin-polarised): 82 s on 16 vCPUs (Intel Xeon).", "r²SCAN+SOC single point with density of states (19 atoms, 81 k-points, 648-point k-mesh for the density of states): 12 min on 16 vCPUs (Intel Xeon).", "Together these used 141 vCPU-hours."]}}